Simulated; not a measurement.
{"formula": "Y2SiBr2", "space_group": "P-3m1", "property": "electric field gradients and quadrupole couplings", "method": {"name": "r²SCAN+rVV10", "program": "dft", "known_error": "In our tests on 74 crystals, 83 quadrupole couplings of various elements lay typically 10% from the measured ones, and within 25% four times in five, though small ones can be far off."}, "notes": ["The gradients are for atoms at rest. Vzz is the tensor's principal value of largest size. A coupling is the size of eQVzz/h, for the isotope's tabulated quadrupole moment Q (Stone, IAEA, INDC(NDS)-0833, 2021)."], "caution": "The crystal's structure or ground state is in some doubt; see the notes after the results.", "structure": {"cell": {"a": 4.103, "c": 9.821}, "sites": [["Y", "2d", "1/3", "2/3", 0.162], ["Si", "1a", 0, 0, 0], ["Br", "2d", "1/3", "2/3", 0.6593]], "relaxed_in": "r²SCAN+rVV10", "starting_structure": "a calculated one from the Alexandria database"}, "values": {"sites": {"Y": {"Vzz_1e21_V_per_m2": 1.08, "asymmetry": 0.0}, "Si": {"Vzz_1e21_V_per_m2": -0.3, "asymmetry": 0.0}, "Br": {"Vzz_1e21_V_per_m2": -1.89, "asymmetry": 0.0, "Vzz_axis": "along c", "isotope": "79Br", "quadrupole_coupling_size_MHz": 14.1, "highest_NQR_line_MHz": 7.07}}}, "ground_state": {"method": "r²SCAN+rVV10", "program": "dft", "energy_above_hull_meV_per_atom": 0, "magnetic_order": "none"}, "notes_on_the_results": {"notes": ["By Löwdin's projections, Br's p orbital along the axis of Vzz holds 1.80 electrons, and the two across it 1.79 each on average. These counts move charge from anions to cations, so they compare only between sites with like neighbours, and to about 0.03 electron. In our tests an imbalance of under 0.2 electron followed the gradient poorly.", "The remaining notes are on the crystal's structure and ground state.", "In r²SCAN+rVV10, a gap as narrow as this crystal's is often half the real one, or less."]}, "run_times": {"this_property": ["r²SCAN+rVV10 single point with electric field gradients (5 atoms, 243 k-points): 7 s on 4 vCPUs (Intel Xeon).", "r²SCAN+rVV10 single point (5 atoms, 243 k-points): 7 s on 4 vCPUs (Intel Xeon).", "Together these used 56 vCPU-seconds."]}}